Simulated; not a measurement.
{"formula": "LuFeO3", "space_group": "Pnma", "property": "magnetic ordering temperature, exchange couplings and magnons", "method": {"name": "r²SCAN linear response, with a classical Monte Carlo", "program": "The DFT code and UppASD 6.0.2", "known_error": "On insulators it came within a fifth of the measured ordering temperature for 10 of 16 in our first test, but within a quarter for only 3 of 11 in a second, where it gave 0.5 to 5 times the measured one."}, "notes": ["The spins are turned slightly, with all the electrons free to relax, and the energy is mapped on E = −Σ J e·e over pairs of unit vectors, so a positive J favours parallel spins.", "The magnons are from linear spin-wave theory without anisotropy.", "The response is on a k-mesh of 96 points, with 212 empty bands and a smearing of 0.05 eV.", "The response leaves out the U with which the crystal was relaxed.", "The Curie–Weiss temperature is much rougher than an ordering temperature, and can have the wrong sign where couplings compete.", "A coupling's neighbours are the number of such pairs that an atom of its first site has, on average.", "With the same couplings, quantum spins S would have mean-field and Curie–Weiss temperatures (S + 1)/S times as large as these classical ones.", "For Cr, Mn, Fe and Ni, r²SCAN's couplings are about 1.1 to 1.7 times too strong (judging by Alaei et al., arXiv:2504.15764). Classical spins order too low, which partly hides that in the temperature.", "The remaining notes are on the crystal's structure and ground state.", "In our tests on oxides, the gap in r²SCAN with a U missed measured ones by 0.5 eV on average, and was about as often too wide as too narrow.", "r²SCAN+U can choose the wrong magnetic order, or give one to a crystal that really has none."], "structure": {"cell": {"a": 5.553, "b": 7.588, "c": 5.204}, "sites": [["Lu", "4c", 0.0717, 0.25, 0.478], ["Fe", "4a", 0, 0, 0], ["O", "4c", 0.4519, 0.25, 0.6244], ["O", "8d", 0.1933, 0.5633, 0.6896]], "relaxed_in": "r²SCAN+U (U = 2.5 eV on Fe)", "starting_structure": "a measured one from the Crystallography Open Database"}, "values": {"neel_temperature_K": 595, "mean_field_temperature_K": 812, "curie_weiss_temperature_K": -761, "model_keeps_the_order": true, "magnon_bandwidth_meV": 93, "fastest_magnon_speed_km_per_s": 32, "mean_spins_with_what_they_induce_μB": {"Fe": 4.73}, "chief_couplings": [{"pair": "Fe–Fe", "distance_Å": 3.8, "neighbours": 6, "spins": "opposed", "J_meV": -33.5}, {"pair": "Fe–Fe", "distance_Å": 5.55, "neighbours": 2, "spins": "parallel", "J_meV": -1.1}, {"pair": "Fe–Fe", "distance_Å": 7.61, "neighbours": 4, "spins": "parallel", "J_meV": 1.3}]}, "measured": ["The measured magnetic order is antiferromagnetic, canted, with a weak net moment (quoted by Nikitin et al., arXiv:1808.01269, 2018).", "The measured Néel temperature is 620 K (quoted by Wang et al., arXiv:1209.3293, 2012).", "A real order can be non-collinear, or repeat over a longer distance than any of the few arrangements that are calculated.", "Measured: Néel temperature 623 K (orthoferrite, canted antiferromagnet, printed as Tc).", "Measured: Néel temperature 622 K (orthorhombic distorted perovskite, canted antiferromagnet, printed as Curie temperature)."], "ground_state": {"method": "r²SCAN+U", "program": "dft", "energy_above_hull_meV_per_atom": 0, "magnetic_order": "antiferromagnetic"}, "notes_on_the_results": {"notes": ["In this calculation it is an insulator.", "All of one atom's couplings add up to: Fe +210 meV. In such a sum each counts as positive where it favours this order. The model fades them out between 7 and 14 Å, and each sum is of the faded ones, though the chief couplings are given whole. In the model, parallel spins lie 203 meV per spin above this order, with the structure held.", "In the model this order is stable against every small turn, so no spiral, canting or other order lies lower."]}, "run_times": {"this_property": ["r²SCAN single point (20 atoms, 72 k-points, spin-polarised, light settings): 10 s on 16 vCPUs (AMD EPYC).", "r²SCAN single point with exchange couplings (20 atoms, 96 k-points, spin-polarised): 7.7 min on 16 vCPUs (AMD EPYC).", "UppASD, classical Heisenberg Monte Carlo temperature scan with the model's ground state and spin waves (4 spins and 412 couplings per cell, supercells of some thousands of spins): 30 s on 16 vCPUs (AMD EPYC).", "Together these used 2.2 vCPU-hours."]}}